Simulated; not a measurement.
{"formula": "Mg2Ge", "space_group": "Fm-3m", "property": "Seebeck coefficient against doping and temperature", "of": {"carriers": "holes"}, "method": {"name": "Boltzmann equation at a constant relaxation time, on HSE06's bands with spin–orbit coupling, as our own script fitted them to its levels and r²SCAN's", "program": "The DFT code and BoltzTraP2 26.3.1", "known_error": "In our tests on 16 doped crystals with gaps under 1 eV in r²SCAN, it missed 66 measured coefficients by 20 μV/K in the median, and nine in ten by under 70."}, "notes": ["BoltzTraP2 interpolated the bands from 198 k-points that symmetry leaves distinct, and misses further points near the edges by about 1 meV.", "The undoped values hang on the gap, and the coefficient above all on the assumption that electrons and holes have the same relaxation time. At 300 K they hold only for a perfect crystal, since a real one's defects can outnumber so few carriers.", "Each mass is that of one parabolic band with as many holes and the same conductivity or Seebeck coefficient. Those are of the holes alone, and count the undoped crystal's own among them.", "While one sign of carrier conducts, the coefficient depends on how the relaxation time changes with energy, and not on its length. The second set of values has scattering in proportion to the density of states, which in doped crystals missed measurements by more, nearly always falling short, and sometimes had the wrong sign.", "The highest power factor is sought among the dopings of 10¹⁷ to 10²¹ per cm³ that give the coefficient the carriers' own sign, and leave the Fermi level within 0.5 eV of the gap.", "Doping only moves the Fermi level in the static crystal's bands, which is crude at 10²¹ per cm³. Phonon drag and polarons are left out, and whether the crystal can be so doped or so heated isn't calculated."], "caution": "Some of these results are doubtful; see the notes after them.", "structure": {"cell": {"a": 6.367}, "sites": [["Mg", "8c", 0.25, 0.25, 0.25], ["Ge", "4a", 0, 0, 0]], "relaxed_in": "r²SCAN", "starting_structure": "a measured one from the Crystallography Open Database"}, "values": {"net_doping_per_cm3": [1e+18, 1e+19, 1e+20, 1e+21], "seebeck_coefficient_microvolt_per_K": {"300 K": [492, 301, 143, 44], "600 K": [270, 407, 228, 84], "900 K": [-10, 245, 279, 118]}, "seebeck_coefficient_with_scattering_by_density_of_states_microvolt_per_K": {"300 K": [397, 211, 83, 27], "600 K": [11, 314, 159, 53], "900 K": [-175, 35, 205, 77]}, "conductivity_over_relaxation_time_1e18_per_ohm_m_s": {"300 K": [0.067, 0.67, 6.6, 63], "600 K": [0.12, 0.66, 6.5, 63], "900 K": [0.85, 1.0, 6.4, 62]}, "undoped_seebeck_coefficient_microvolt_per_K": {"300 K": -192, "600 K": -79, "900 K": -46}, "undoped_seebeck_coefficient_with_scattering_by_density_of_states_microvolt_per_K": {"300 K": -425, "600 K": -268, "900 K": -193}, "undoped_conductivity_over_relaxation_time_1e18_per_ohm_m_s": {"300 K": 0.00044, "600 K": 0.1, "900 K": 0.86}, "undoped_carriers_of_each_sign_per_cm3": {"300 K": 2500000000000000.0, "600 K": 6.3e+17, "900 K": 5.4e+18}, "fermi_level_below_the_valence_band_top_eV": {"300 K": [-0.07, -0.01, 0.08, 0.29], "600 K": [-0.2, -0.1, 0.04, 0.28], "900 K": [-0.25, -0.19, -0.01, 0.27]}, "conductivity_mass_in_electron_masses": {"300 K": [0.42, 0.42, 0.43, 0.45], "600 K": [0.43, 0.43, 0.43, 0.45], "900 K": [0.44, 0.44, 0.44, 0.45]}, "seebeck_mass_in_electron_masses": {"300 K": [0.99, 1.0, 1.2, 1.5], "600 K": [1.2, 1.3, 1.3, 1.5], "900 K": [1.4, 1.4, 1.4, 1.5]}, "highest_power_factor_over_relaxation_time_1e10_W_per_m_K2_s": {"300 K": 15, "600 K": 46, "900 K": 87}, "doping_at_that_power_factor_per_cm3": {"300 K": 2e+20, "600 K": 5e+20, "900 K": 1e+21}, "seebeck_coefficient_at_that_power_factor_microvolt_per_K": {"300 K": 102, "600 K": 115, "900 K": 120}, "gap_of_these_bands_eV": 0.44}, "ground_state": {"method": "r²SCAN", "program": "dft", "energy_above_hull_meV_per_atom": 0, "magnetic_order": "none"}, "notes_on_the_results": {"notes": ["The bands are r²SCAN's, corrected by a fit to HSE06's own levels at 58 k-points. Near the edges the fit misses a point that is left out of it by about 1 meV, on average.", "The bands have a gap of 0.44 eV, against a gap of 0.37 eV in r²SCAN with spin–orbit coupling.", "Within 0.3 eV of their top, the valence bands have maxima at Γ (one valley, shared by 2 bands) and at Γ (one valley, 0.21 eV lower).", "The undoped crystal's own electrons and holes change the coefficient by 10 μV/K or more up to 10¹⁸ per cm³ at 600 K and up to 10¹⁹ at 900 K, and the second set's often at heavier doping and lower temperature too. Those values, of which some even have their sign reversed, hang on the gap, and on giving electrons and holes the same relaxation time.", "The remaining notes are on the crystal's structure and ground state.", "In r²SCAN, a gap as narrow as this crystal's is often half the real one, or less."]}, "run_times": {"this_property": ["r²SCAN+SOC single point with band energies, 5 runs (3 atoms, 7×7×7 k-mesh): from 4 s (bands at 10 k-points) to 12 s (bands at 96 k-points) on 4 vCPUs (AMD EPYC), summing to 39 s.", "Gaussian-process model of a hybrid's correction to the bands, 3 runs: 1 to 2 s each on 4 vCPUs (AMD EPYC), summing to 5 s.", "HSE06+SOC single point with band energies, 2 runs (3 atoms, 5×5×5 k-mesh, light settings): 92 s (bands at 20 k-points) and 2.6 min (bands at 28 k-points) on 16 vCPUs.", "BoltzTraP2, band interpolation and Boltzmann transport (3 atoms, 5 bands, 198 irreducible k-points): 13 s on 4 vCPUs (AMD EPYC).", "BoltzTraP2, band interpolation and search for valleys (3 atoms, 5 bands, 198 irreducible k-points): 11 s on 4 vCPUs (AMD EPYC).", "Together these used 70 vCPU-minutes."]}}